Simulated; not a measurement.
{"formula": "KCe(CO3)2", "space_group": "C2/c", "property": "refractive index and optical absorption", "method": {"name": "r²SCAN+U by independent particles, moved to HSE06's gap, without excitons, local fields, phonons or spin–orbit coupling", "program": "dft", "known_error": "We have no test on magnets, and in our tests on 54 other crystals with direct gaps over 1.2 eV, it missed the refractive index measured below the gap by 3% on average."}, "notes": ["Spin–orbit coupling, which is left out, splits a partly filled f shell, and may change the gap and this spectrum markedly.", "The onsets share the error of HSE06's gap. We have no test on such magnets, and in our tests on 44 magnetic insulators of 3d metals HSE06 missed the measured gap by 0.7 eV on average.", "Coordinates of k are in the reciprocal axes of the conventional cell.", "The remaining notes are on the crystal's structure and ground state.", "In our tests on UO₂, CeO₂ and CeF₃, the gap in r²SCAN+U was about 1 to 3 eV too narrow (against the measured gaps in Chen and Kaltsoyannis, J. Phys. Chem. C 126, 11426, 2022; Lukens et al., Chemical Science, 2023; and Itoh et al., Journal of Luminescence, 2009).", "r²SCAN+U can choose the wrong magnetic order, or give one to a crystal that really has none."], "caution": "Some of these results are doubtful; see the notes after them.", "values": {"refractive_index_at_long_wavelengths": 1.61, "electronic_permittivity": 2.58, "refractive_index_at_589_nm": 1.62, "refractive_index_at_589_nm_by_polarisation": {"at 26° from c": 1.54, "at 48° from a": 1.66, "along b": 1.66}, "birefringence_at_long_wavelengths": 0.114, "birefringence_at_589_nm": 0.119, "abbe_number": 66, "onset_of_direct_absorption_at_1_per_μm_eV": 5.54, "onset_above_band_gap_eV": 1.12, "onset_of_direct_absorption_at_10_per_μm_eV": 7.66, "direct_absorption_at_589_nm_per_μm": 0, "efficiency_of_an_ideal_solar_cell_0.5_μm_thick_by_direct_absorption_percent": 0.0}, "structure": {"cell": {"a": 8.666, "b": 9.926, "c": 7.073, "beta": 111.35}, "sites": [["K", "4e", 0, 0.1309, 0.25], ["Ce", "4e", 0, 0.6044, 0.25], ["C", "8f", 0.2369, 0.3827, 0.2695], ["O", "8f", 0.0946, 0.3855, 0.1187], ["O", "8f", 0.1717, 0.2215, 0.6994], ["O", "8f", 0.2234, 0.0145, 0.6138]], "relaxed_in": "r²SCAN+U (U = 1 eV on Ce)", "starting_structure": "a calculated one from the Alexandria database"}, "ground_state": {"method": "r²SCAN+U", "program": "dft", "energy_above_hull_meV_per_atom": 0, "magnetic_order": "ferromagnetic", "kind_of_order_is_decided_in_this_method": false}, "notes_on_the_results": {"notes": ["Every transition is moved up by 2.37 eV, which makes the least direct gap 4.42 eV, as in HSE06. That is also its band gap.", "The transition across r²SCAN+U's least direct gap, at the zone-boundary point k = (0, 1, 0), is forbidden or nearly so: its Kane energy 2|p|²/m is under 0.01 eV. No transition at that point up to 3.0 eV higher has a mean Kane energy of 1 eV.", "Direct absorption that is under 1 per μm, but can still matter in a thick piece, begins at the least direct gap of 4.42 eV.", "Some polarisation reaches 1 per μm at 4.51 eV, but from 4.56 to 5.08 eV none does, and only at 6.69 eV do they all. The first polarisation lies at 14° from c and the last at 34° from a, 21° apart. In between, the strongest absorption falls back to 0.00 per μm, at 4.82 eV.", "Up to 11 eV, the mean ε₂, smoothed by 0.1 eV, has peaks of 0.79 at 8.0 eV and 3.8 at 10.3 eV.", "The shift exceeds the gap that it corrects, so the strength of the absorption near the edge is uncertain. Where that absorption is strong, the index is uncertain too, even at long wavelengths. In a magnet one shift for all transitions is crude, and those within an ion's own shell, which colour many such crystals, are missing. Local fields, which are strong in a molecule or a molecular ion, would lower the index most along its bonds, and can halve the birefringence, though they hardly changed a carbonate's. r²SCAN+U misplaces the f levels of Ce, so the transitions from or to them are unreliable.", "A weaker band lies below the main absorption, and the onset at 1 per μm may be either's.", "The remaining notes are on the crystal's structure and ground state.", "The magnetic order is undecided, since the lowest states are too close to rank with confidence.", "The gap depends on the order: in r²SCAN+U and on the same k-points, another state, with opposed spins and no net moment, has a gap that is 0.05 eV wider."]}, "run_times": {"this_property": ["HSE06 single point with band energies (20 atoms, 45 k-points, bands at 8 k-points, spin-polarised): 17 min on 16 vCPUs (Intel Xeon).", "r²SCAN+U single point with independent-particle optics, 2 runs (20 atoms, 160 k-points, spin-polarised): 40 s (1 k-point for the optics, 53 empty bands) and 14 min (85 empty bands, k·p interpolation between the k-points) on 16 vCPUs.", "Together these used 8.7 vCPU-hours."]}}